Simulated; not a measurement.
{"formula": "SrMnOSe", "space_group": "P2_1/m", "property": "electronic permittivity and Born charges", "method": {"name": "HSE06 perturbation theory, with the ions held, on the structure from r²SCAN, in its magnetic order", "program": "dft", "known_error": "In our tests of HSE06 on 15 magnetic insulators, beside four in which it gave no value or didn't finish, the electronic permittivity was typically 6% from the measured one, and no crystal's mean error was much over 10%, except in two compounds of Eu, whose values were 20 and 51% too high."}, "notes": ["The indices and the reflectance, at normal incidence, hold well below the gap and above the vibrations, and the polarisability is by Clausius and Mossotti's relation. A single permittivity is a mean over directions, and the single index and the reflectance follow from the mean electronic permittivity. The principal indices are listed lowest first, and the birefringence is their spread.", "Tensors have x along a and y in the plane of a and b, and a Born tensor is that of the atom at its site's listed position, with a row for each direction of the field.", "The structure's stability wasn't tested in HSE06.", "The remaining notes are on the crystal's structure and ground state.", "r²SCAN can choose the wrong magnetic order, or give one to a crystal that really has none."], "caution": "Some of these results are doubtful; see the notes after them.", "structure": {"cell": {"a": 6.951, "b": 4.144, "c": 7.058, "beta": 118.63}, "sites": [["Sr", "2e", 0.1257, 0.25, 0.3666], ["Mn", "2e", 0.5602, 0.25, 0.1704], ["O", "2e", 0.8167, 0.25, 0.4401], ["Se", "2e", 0.6797, 0.25, 0.8797]], "relaxed_in": "r²SCAN", "starting_structure": "a calculated one from the Open Quantum Materials Database"}, "values": {"electronic_permittivity": 4.29, "refractive_index": 2.07, "principal_refractive_indices": [1.984, 2.068, 2.158], "birefringence": 0.173, "reflectance_below_the_gap": 0.122, "electronic_polarisability_Å3_per_formula_unit": 11.1, "electronic_permittivity_tensor": [[4.2, 0, -0.14], [0, 4.66, 0], [-0.14, 0, 4.01]], "born_charges_e": [{"site": "Sr", "mean": 2.57, "tensor": [[2.72, 0, -0.09], [0, 2.52, 0], [-0.01, 0, 2.48]]}, {"site": "Mn", "mean": 1.61, "tensor": [[1.28, 0, 0.11], [0, 1.77, 0], [0.26, 0, 1.79]]}, {"site": "O", "mean": -2.37, "tensor": [[-2.15, 0, -0.23], [0, -2.07, 0], [-0.52, 0, -2.88]]}, {"site": "Se", "mean": -1.82, "tensor": [[-1.85, 0, 0.21], [0, -2.23, 0], [0.27, 0, -1.38]]}]}, "ground_state": {"method": "r²SCAN", "program": "dft", "energy_above_hull_meV_per_atom": 70, "magnetic_order": "antiferromagnetic"}, "notes_on_the_results": {"notes": ["Those differ slightly, which adds to the error of any difference between the runs, and can by itself fail a check.", "The field's k-mesh was a little too coarse. So HSE06's response is corrected by half of the change that PBEsol+U shows from that mesh to a converged one, since HSE06's electronic permittivity changed by about that share in our tests. Uncorrected, the mean electronic permittivity is 4.22.", "The remaining notes are on the crystal's structure and ground state.", "The crystal's relaxation began in space group P4/nmm with 8 atoms in the primitive cell, and didn't keep that symmetry.", "The pattern of the opposed spins is in doubt, since the order that was lowest in rougher runs seems to lack a change of structure by which the ground state gained.", "Without a U, the gap in r²SCAN of a compound with moments on an open d shell can be several times too narrow."]}, "run_times": {"this_property": ["HSE06 single point (8 atoms, 24 k-points, spin-polarised): 17 s on 16 vCPUs (Intel Xeon).", "HSE06 DFPT permittivity and Born charges with their ground state (8 atoms, 24 k-points, spin-polarised): 13 min on 16 vCPUs (Intel Xeon).", "PBEsol+U single point, 2 runs (spin-polarised): 15 s (16 atoms, 24 k-points) and 19 s (8 atoms, 210 k-points) on 4 vCPUs (AMD EPYC).", "PBEsol+U single point (16 atoms, 135 k-points, spin-polarised): 21 s on 16 vCPUs (Intel Xeon).", "PBEsol+U single point with band energies (8 atoms, 210 k-points, bands at 116 k-points, spin-polarised): 11 s on 16 vCPUs (AMD EPYC).", "PBEsol+U single point with band energies, 2 runs (8 atoms, 210 k-points, spin-polarised): 20 s (bands at 20 k-points) and 20 s (bands at 10 k-points) on 4 vCPUs (AMD EPYC).", "PBEsol+U DFPT permittivity and Born charges with their ground state (8 atoms, 24 k-points, spin-polarised): 68 s on 4 vCPUs (AMD EPYC).", "PBEsol+U DFPT permittivity and Born charges with their ground state (8 atoms, 96 k-points, 432-point k-mesh for the density and further k-points of its own for the field's response, spin-polarised): 2.0 min on 16 vCPUs (Intel Xeon).", "Together these used 4.5 vCPU-hours."]}}